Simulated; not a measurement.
{"formula": "Cu2HfCl6", "space_group": "C2/c", "property": "electric field gradients and quadrupole couplings", "method": {"name": "r²SCAN+rVV10", "program": "dft", "known_error": "In our tests on 74 crystals, 83 quadrupole couplings of various elements lay typically 10% from the measured ones, and within 25% four times in five, though small ones can be far off."}, "notes": ["The gradients are for atoms at rest. Vzz is the tensor's principal value of largest size. A coupling is the size of eQVzz/h, for the isotope's tabulated quadrupole moment Q (Stone, IAEA, INDC(NDS)-0833, 2021). A site's number counts its element's sites in the structure's order.", "Spin–orbit coupling is left out, which can move the gradients at and beside Hf. In our tests it moved some heavy elements' by next to nothing, and Bi's in Bi₂Se₃ by over half.", "The remaining notes are on the crystal's structure and ground state.", "r²SCAN binds monovalent Cu in halides too weakly against divalent Cu and the metal, by 0.3 to 0.5 eV for each Cu atom in our tests against measurement. So it makes the real CuCl, CuBr and CuI unstable, and halides with less Cu too stable.", "r²SCAN+rVV10 puts Cu's and Ag's filled d levels too high, so such a compound's gap is typically 1 to 2 eV too narrow, and can close."], "caution": "The crystal's structure or ground state is in some doubt; see the notes after the results.", "values": {"sites": {"Cu": {"Vzz_1e21_V_per_m2": -8.0, "asymmetry": 0.42, "Vzz_axis": "towards a neighbouring Cl", "isotope": "63Cu", "quadrupole_coupling_size_MHz": 42.6, "highest_NQR_line_MHz": 21.9}, "Hf": {"Vzz_1e21_V_per_m2": -8.72, "asymmetry": 0.22, "isotope": "177Hf", "quadrupole_coupling_size_MHz": 710, "highest_NQR_line_MHz": 151}, "Cl1": {"Vzz_1e21_V_per_m2": -7.74, "asymmetry": 0.48, "isotope": "35Cl", "quadrupole_coupling_size_MHz": 15.3, "highest_NQR_line_MHz": 7.93}, "Cl2": {"Vzz_1e21_V_per_m2": 4.84, "asymmetry": 0.31, "isotope": "35Cl", "quadrupole_coupling_size_MHz": 9.55, "highest_NQR_line_MHz": 4.85}, "Cl3": {"Vzz_1e21_V_per_m2": -11.7, "asymmetry": 0.04, "isotope": "35Cl", "quadrupole_coupling_size_MHz": 23.1, "highest_NQR_line_MHz": 11.6}}}, "structure": {"cell": {"a": 12.229, "b": 12.001, "c": 6.089, "beta": 97.63}, "sites": [["Cu", "8f", 0.1027, 0.0001, 0.3504], ["Hf", "4e", 0, 0.3981, 0.25], ["Cl", "8f", 0.1142, 0.4349, 0.6094], ["Cl", "8f", 0.122, 0.2752, 0.1202], ["Cl", "8f", 0.1235, 0.1221, 0.6056]], "relaxed_in": "r²SCAN+rVV10", "starting_structure": "a calculated one from the Alexandria database"}, "ground_state": {"method": "r²SCAN+rVV10", "program": "dft", "energy_above_hull_meV_per_atom": 61, "magnetic_order": "none"}, "notes_on_the_results": {"notes": ["By Löwdin's projections, Cu's d orbitals hold 9.80 electrons, and dxy + dx²−y² − (dxz + dyz)/2 − dz² is +0.16, with z along the axis of Vzz. These counts move charge from anions to cations, so they compare only between sites with like neighbours, and to about 0.03 electron. A positive imbalance makes Vzz more positive, but uneven p orbitals, which aren't counted, often outweigh it.", "The remaining notes are on the crystal's structure and ground state.", "The crystal's relaxation moved far from the starting structure."]}, "run_times": {"this_property": ["r²SCAN+rVV10 single point with electric field gradients (18 atoms, 90 k-points): 16 s on 16 vCPUs (Intel Xeon).", "r²SCAN+rVV10 single point (18 atoms, 90 k-points): 27 s on 16 vCPUs (Intel Xeon).", "Together these used 11 vCPU-minutes."]}}